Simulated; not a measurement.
{"formula": "UMn2", "space_group": "Fd-3m", "property": "optical response and colour of a metal", "method": {"name": "r²SCAN", "program": "dft", "known_error": "In our tests on 21 metals, its reflectance near 633 nm missed the measured one by 4 percentage points in the median, but by 19 to 28 in copper, TiN and AuAl₂, and in an earlier test by 38 in VN."}, "notes": ["The spectrum is that of independent particles, without local fields or spin–orbit coupling. The free electrons' damping isn't calculated, but taken as 0.1 eV. The transitions between bands are smeared by 0.1 eV, and their lifetimes, which would smooth peaks and dips, are left out.", "A reflectance is a flat surface's at normal incidence, and the colour is that of its mirror reflection in daylight. They and ε are means over polarisations. The film is free-standing and has that mean ε, and the sunlight is AM1.5G. The sphere is far smaller than the wavelength, and a value for a range is a mean over photon energy.", "These are the figures of the magnetic order that is given, and can change much with that order. The plasma energy and colour can be far off if the moments are false. Correlation, which makes the electrons of a narrow f band heavier, is left out, so the real plasma energies are probably lower. r²SCAN misplaces the f levels of uranium, so the transitions from or to them are unreliable.", "The lowest plasmon is taken as the first energy at which ε₁ rises through zero with an ε₂ under 2, or under 5 if that zero is sharp. The strongest peak of energy loss can lie far higher. Over 8 eV ε₁ often grazes zero, so the plasmon can be many eV wide, and another zero could have counted. Its energy hasn't been tested against measurement.", "The remaining notes are on the crystal's structure and ground state.", "A partly filled 5f shell has several states in r²SCAN, and a calculation can end in one that is up to 0.1 eV per atom above the lowest, with another gap and another ranking of the magnetic orders. In our tests, r²SCAN's volumes for metals with moments on uranium ran from 4% too small to 7% too large.", "DFT can miss strong correlation in the 5f bands of uranium, so the real states at the Fermi level may be quite different.", "r²SCAN can give a metal moments that are too large, or that the real one lacks, and can choose the wrong order.", "r²SCAN's large moments on Mn made several metals' volumes over 5% too large in our tests."], "caution": "The crystal's structure or ground state is in some doubt; see the notes after the results.", "values": {"unscreened_plasma_energy_of_free_electrons_eV": 3.04, "lowest_plasmon_eV": 10.69, "interband_onset_eV": null, "reflectance_percent": {"450 nm": 58, "550 nm": 60, "633 nm": 64, "650 nm": 66}, "permittivity_at_633_nm": {"ε1": -7.5, "ε2": 29}, "interband_ε2": {"0.5 eV": 71, "0.75 eV": 56, "1 eV": 62, "1.25 eV": 54, "1.5 eV": 54, "2 eV": 28, "3 eV": 20, "5 eV": 9.6}, "plasmonic_quality_−ε1/ε2_at_633_nm": 0.26, "colour_CIELAB": {"L*": 82, "a*": 2, "b*": 2, "C*": 3}, "sunlight_absorbed_by_an_opaque_piece_percent": 36, "daylight_through_a_10_nm_film_percent": 16, "absorption_of_a_small_sphere_in_water_um2_per_um3": {"400 to 700 nm": 11, "700 to 1350 nm": 2.6}, "mean_interband_ε2_from_800_to_2500_nm": 57}, "structure": {"origin_choice": 2, "cell": {"a": 7.313}, "sites": [["U", "8a", 0.125, 0.125, 0.125], ["Mn", "16d", 0.5, 0.5, 0.5]], "relaxed_in": "r²SCAN", "starting_structure": "a measured one from the Crystallography Open Database"}, "ground_state": {"method": "r²SCAN", "program": "dft", "energy_above_hull_meV_per_atom": 121, "magnetic_order": "ferrimagnetic"}, "notes_on_the_results": {"notes": ["The mean ε₁ first rises through zero at 0.49 eV, but with an ε₂ of 81 that is too damped to count as a plasmon. The lowest zero that is sharp, or has little loss, is the plasmon at 10.69 eV.", "The mean ε₂ of the transitions between bands is already over 1 at 0.3 eV, the lowest energy that is looked at, so no onset is given. A clear window, in which it stays under 1 just above the plasmon, is looked for only where the plasmon lies under 5 eV.", "The absorption of a small sphere of it in water has no strong, clear peak between 0.5 and 5 eV, but rises to 47 μm² per μm³ by 5 eV. The sphere's plasmon needs ε₁ near −3.5 and a small ε₂.", "The remaining notes are on the crystal's structure and ground state.", "Its volume ends 6% larger than in the measured structure from which it began, which is beyond the usual error.", "The ground state's moments on uranium are the spins alone, without the orbital moments that spin–orbit coupling brings. The real moments on uranium, and their order, may be quite different, and in many such metals they vanish."]}, "run_times": {"this_property": ["r²SCAN single point with independent-particle optics (6 atoms, 1,024 k-points, 74 empty bands, k·p interpolation between the k-points, spin-polarised): 11 min on 4 vCPUs (AMD EPYC)."]}}